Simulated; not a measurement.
{"formula": "CaCu5P2", "space_group": "Immm", "property": "orbital make-up of the electronic states", "method": {"name": "r²SCAN, with Löwdin's projections of the states", "program": "our DFT code", "known_error": "In our tests on 61 crystals, our DFT code and VASP agreed within 0.05 eV on a centre and 1 point on a share nine times in ten, but another choice of orbitals often changes a share by 10 to 60% of itself, and typically moves a centre by 0.1 eV, or by 0.3 for an early metal's d and 0.7 for a metal's p."}, "notes": ["Our DFT code projects the states on free atoms' orbitals, made orthogonal by Löwdin's method, and our own script averages over energy, so counts and shares are approximate.", "A shell's centre is the mean energy of the middle 80% of its filled states, over all its element's atoms, and its marks are the means around their 10% and 90% points. Its count includes its share of the bonds, so a formally empty shell has one too.", "Energies are from the Fermi level, and states are counted down to −12 eV, or −17 for P 3p. A shell may have gaps between its marks, so its centre is a mean and needn't be a level. Weight in a distant band can pull a mark far out, and the centre too.", "Densities of states are of both spins, and are converged to about 5%, except beside narrow peaks and in dips. Those at the Fermi level are averaged over about 0.1 eV, so beside a steep edge they take in its tail.", "The rest of the states lies in shells that aren't named, such as most elements' outer s, or in no orbital, as between the atoms. Most metals' empty p shells aren't projected on, so their neighbours' counts and shares take in part of that weight.", "The empty d shell of Ca is projected on for the shares, and not for the counts.", "The d shell of Ca is wide enough to take in part of the neighbours' states, so its weight at the Fermi level can be too high."], "structure": {"cell": {"a": 3.851, "b": 6.669, "c": 8.88}, "sites": [["Ca", "2a", 0, 0, 0], ["Cu", "2d", 0.5, 0, 0.5], ["Cu", "8l", 0, 0.1826, 0.3505], ["P", "4j", 0.5, 0, 0.2458]], "relaxed_in": "r²SCAN", "starting_structure": "a calculated one from the Alexandria database"}, "values": {"filled_shells": {"Cu 3d": {"electrons_per_atom": 9.7, "centre_eV": -3.43, "lower_mark_eV": -4.8, "upper_mark_eV": -2.2}, "P 3p": {"electrons_per_atom": 4.4, "centre_eV": -4.45, "lower_mark_eV": -7.0, "upper_mark_eV": -1.0}}, "states_at_the_fermi_level_per_eV_per_atom": 0.29, "mean_states_per_eV_per_atom_in_ranges_from_the_fermi_level": {"−1.5 to 0 eV": 0.38, "−0.3 to 0 eV": 0.29, "0 to 0.3 eV": 0.29, "0 to 1.5 eV": 0.21}, "shares_at_the_fermi_level_percent": {"P 3p": 31, "Cu 3d": 25, "Ca 3d": 13, "the rest": 30}, "states_at_the_fermi_level_per_eV_per_atom_of_its_element": {"Ca 3d": 0.3, "Cu 3d": 0.12, "P 3p": 0.36}}, "ground_state": {"method": "r²SCAN", "program": "our DFT code", "energy_above_hull_meV_per_atom": 61, "magnetic_order": "none"}, "notes_on_the_results": {"notes": ["Within 1.5 eV of the Fermi level the density of states, per eV and atom and averaged over about 0.1 eV, is highest (0.54) at −1.25 eV. Within 1.5 eV of the Fermi level it is lowest (0.14) at the upper end of that range."]}, "run_times": {"this_property": ["Our DFT code, r²SCAN single point with density of states, 2 runs (8 atoms, 11×11×11 k-mesh, 20×20×20 k-mesh for the density of states): 44 to 51 s each on 16 vCPUs (AMD EPYC).", "Of these, the runs added for the analysis of the shells (methods run: r²SCAN) used 14 vCPU-minutes.", "Of these, the runs added for the analysis of the Fermi level (methods run: r²SCAN) used 12 vCPU-minutes.", "A calculation may also rest on runs that weren't added for it."]}}